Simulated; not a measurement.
{"formula": "Rb2Cr2SnSe6", "space_group": "C2/m", "property": "Mössbauer parameters", "of": {"nucleus": "119Sn"}, "method": {"name": "r²SCAN+rVV10", "program": "dft", "known_error": "In our tests its isomer shifts missed 27 measured ones by 0.12 mm/s on average, and its splittings were typically a quarter off, and too large for tin(II)."}, "notes": ["The parameters are for atoms at rest. Velocities are for the γ ray of 23.87 keV. The splitting has the sign of eQVzz, for the excited level's tabulated quadrupole moment Q of −132 mb (Stone, IAEA, INDC(NDS)-0833, 2021).", "The hyperfine field rests on the calculated magnetic order, leaves out its orbital and dipolar parts, and isn't given as a value. At Sb in Pd₂MnSb it was 15% too large (Phys. Rev. C 13, OSTI 7362589).", "The isomer shift is against CaSnO₃ or SnO₂, from the density at the nucleus by a straight line that is fitted to the measured shifts of 27 sites. How well it ranks similar crystals hasn't been tested.", "Spin–orbit coupling is left out, which can move the gradients at and beside Sn. In our tests it moved some heavy elements' by next to nothing, and Bi's in Bi₂Se₃ by over half.", "The gradients are those of the magnetic state, whose order, uneven filling of the orbitals or slight distortion can give a site a gradient or an asymmetry that the structure's symmetry forbids.", "The remaining notes are on the crystal's structure and ground state.", "Without a U, the gap in r²SCAN+rVV10 of a compound with moments on an open d shell can be several times too narrow.", "With spin–orbit coupling a gap in r²SCAN+rVV10 is usually too narrow, so it needn't be nearer the real one than the gap without.", "r²SCAN+rVV10 can choose the wrong magnetic order, or give one to a crystal that really has none."], "caution": "The crystal's structure or ground state is in some doubt; see the notes after the results.", "values": {"sites": {"Sn": {"isomer_shift_mm_per_s": 1.5, "quadrupole_splitting_mm_per_s": 0.15, "Vzz_1e21_V_per_m2": -1.83, "asymmetry": 0.34, "Vzz_axis": "at 75° to its shortest bond (to Se)", "contact_hyperfine_field_T": null}}}, "structure": {"cell": {"a": 6.55, "b": 11.389, "c": 8.28, "beta": 104.57}, "sites": [["Rb", "4g", 0, 0.1631, 0], ["Cr", "4h", 0, 0.3325, 0.5], ["Sn", "2c", 0, 0, 0.5], ["Se", "4i", 0.2937, 0, 0.3215], ["Se", "8j", 0.2322, 0.1741, 0.6767]], "relaxed_in": "r²SCAN+rVV10", "starting_structure": "a calculated one from the Alexandria database"}, "ground_state": {"method": "r²SCAN+rVV10", "program": "dft", "energy_above_hull_meV_per_atom": 8, "magnetic_order": "antiferromagnetic"}, "notes_on_the_results": {"notes": ["At Sn the calculation gives a contact hyperfine field of zero.", "By Löwdin's projections, Sn's valence shell holds 1.27 s and 2.05 p electrons, of which the p orbital along the axis of Vzz holds 0.69 electrons, and the two across it 0.68 each on average. These counts move charge from anions to cations, so they compare only between sites with like neighbours, and to about 0.03 electron. In our tests an imbalance of under 0.2 electron followed the gradient poorly. In a few test crystals an s electron was worth about +3.6 mm/s of shift, and a p electron −0.4.", "The remaining notes are on the crystal's structure and ground state.", "The ground state's band edges weren't searched for again with spin–orbit coupling, so its gap with that may be too wide."]}, "run_times": {"this_property": ["r²SCAN+rVV10 single point with electric field gradients (22 atoms, 72 k-points, spin-polarised): 1.7 min on 16 vCPUs (Intel Xeon).", "r²SCAN+rVV10 single point (22 atoms, 72 k-points, spin-polarised): 2.3 min on 16 vCPUs (Intel Xeon).", "Together these used 64 vCPU-minutes."]}}